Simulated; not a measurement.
{"formula": "Hg4As2O7", "space_group": "Pnma", "property": "Bader charges", "method": {"name": "r²SCAN, with Bader's analysis of the density", "program": "our DFT code", "known_error": "In our tests on over 100 crystals, our DFT code's and VASP's mean charges of an element differed by 0.01 e in the median, and by about 0.3 e at most, in perchlorates, where our DFT code's match a calculation with all the electrons."}, "notes": ["Sites are numbered by element in the order of the structure's list, and are given only where an element's atoms differ by 0.05 e or more.", "A Bader charge is not an oxidation state: in a salt it's usually smaller, and in an alloy it also counts how the atoms share the space.", "Our own script averages the atoms' charges, and gives any maximum of the density on a bond between two like atoms of a non-metal or metalloid to those atoms.", "The values leave out spin–orbit coupling.", "The remaining notes are on the crystal's structure and ground state.", "The gap in r²SCAN is typically 20 to 30% too narrow, by our tests."], "values": {"mean_charges_e": {"Hg": 0.65, "As": 2.77, "O": -1.16}, "charges_of_unlike_sites_e": {"O1": -1.19, "O2": -1.21, "O3": -1.14, "O4": -1.13, "O5": -1.17}, "mean_basin_volumes_Å3": {"Hg": 25.3, "As": 8.1, "O": 15.5}}, "structure": {"cell": {"a": 9.998, "b": 12.291, "c": 7.348}, "sites": [["Hg", "8d", 0.0087, 0.0969, 0.0593], ["Hg", "8d", 0.106, 0.0482, 0.5534], ["As", "4c", 0.241, 0.25, 0.7763], ["As", "4c", 0.3057, 0.25, 0.1833], ["O", "4c", 0.0874, 0.25, 0.8655], ["O", "4c", 0.3607, 0.25, 0.9503], ["O", "4c", 0.4583, 0.25, 0.287], ["O", "8d", 0.2262, 0.6361, 0.1558], ["O", "8d", 0.2303, 0.1311, 0.217]], "relaxed_in": "r²SCAN", "starting_structure": "a measured one from the Crystallography Open Database"}, "ground_state": {"method": "r²SCAN", "program": "our DFT code", "energy_above_hull_meV_per_atom": 9, "magnetic_order": "none"}, "run_times": {"this_property": ["Our DFT code, r²SCAN single point with Bader charges (52 atoms, 54 k-points): 60 s on 16 vCPUs (Intel Xeon)."]}}